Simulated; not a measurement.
{"formula": "ScNi2Al5", "space_group": "Immm", "property": "electric field gradients and quadrupole couplings", "method": {"name": "r²SCAN", "program": "our DFT code", "known_error": "In our tests on 74 crystals, 83 quadrupole couplings of various elements lay typically 10% from the measured ones, and within 25% four times in five, though small ones can be far off."}, "notes": ["The gradients are for atoms at rest. Vzz is the tensor's principal value of largest size. A coupling is the size of eQVzz/h, for the isotope's tabulated quadrupole moment Q (Stone, IAEA, INDC(NDS)-0833, 2021). A site's number counts its element's sites in the structure's order.", "The gradient at Ni is less sure than the known error says. In our repeats of gradients over 0.3 × 10²¹ V/m² that passed our other checks, our DFT code's and VASP's sizes differed by over a quarter at 17 of 48 sites of Ni and 12 of 44 of Ir, against 4% of all others."], "caution": "Some of these results are doubtful; see the notes after them.", "structure": {"cell": {"a": 3.801, "b": 7.126, "c": 9.151}, "sites": [["Sc", "2a", 0, 0, 0], ["Ni", "4j", 0.5, 0, 0.2473], ["Al", "2d", 0.5, 0, 0.5], ["Al", "8l", 0, 0.189, 0.3428]], "relaxed_in": "r²SCAN", "starting_structure": "a calculated one from the Alexandria database"}, "values": {"sites": {"Sc": {"Vzz_1e21_V_per_m2": 4.45, "asymmetry": 0.21, "isotope": "45Sc", "quadrupole_coupling_size_MHz": 23.7, "highest_NQR_line_MHz": 5.05}, "Ni": {"Vzz_1e21_V_per_m2": 1.03, "asymmetry": 0.3, "isotope": "61Ni", "quadrupole_coupling_size_MHz": 4.04, "highest_NQR_line_MHz": 2.05}, "Al1": {"Vzz_1e21_V_per_m2": -4.18, "asymmetry": 0.37, "Vzz_axis": "along c (towards a neighbouring Ni)", "isotope": "27Al", "quadrupole_coupling_size_MHz": 14.8, "highest_NQR_line_MHz": 4.33}, "Al2": {"Vzz_1e21_V_per_m2": 1.53, "asymmetry": 0.98, "isotope": "27Al", "quadrupole_coupling_size_MHz": 5.41, "highest_NQR_line_MHz": 1.44}}}, "ground_state": {"method": "r²SCAN", "program": "our DFT code", "energy_above_hull_meV_per_atom": 92, "magnetic_order": "none"}, "notes_on_the_results": {"notes": ["By Löwdin's projections, Al1's p orbital along the axis of Vzz holds 0.90 electrons, and the two across it 0.70 each on average; Al2's p orbital along the axis of Vzz holds 0.77 electrons, and the two across it 0.81 each on average. These counts move charge from anions to cations, so they compare only between sites with like neighbours, and to about 0.03 electron. In our tests an imbalance of under 0.2 electron followed the gradient poorly.", "At Sc and Ni, a coarser mesh of k-points may change the gradient by up to a quarter, or by 0.04 × 10²¹ V/m² where it is small.", "Where the asymmetry is near 1, Vzz's sign and axis say little.", "The remaining notes are on the crystal's structure and ground state.", "Another structure of this formula, one from Alexandria in space group I4/mmm, lies 60 meV per atom below the crystal."]}, "run_times": {"this_property": ["Our DFT code, r²SCAN single point with electric field gradients, 2 runs (8 atoms): 20 s (1,728 k-points) and 24 s (3,456 k-points) on 16 vCPUs (Intel Xeon).", "Our DFT code, r²SCAN single point (8 atoms, 864 k-points): 39 s on 4 vCPUs (Intel Xeon).", "Together these used 14 vCPU-minutes."]}}